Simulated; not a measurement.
{"formula": "La4ZrZn5", "space_group": "P4/mmm", "property": "plasma frequency and Fermi velocity", "method": {"name": "r²SCAN", "program": "The DFT code and BoltzTraP2 26.3.1", "known_error": "In our tests on 28 metals, its plasma frequencies missed the measured ones by 13% in the median and were mostly too high, most of all in the magnets Fe and FeSn, at 1.7 and 2.6 times the measured."}, "notes": ["BoltzTraP2 interpolated the bands from 5481 irreducible k-points. The sums over the Fermi surface are at 300 K, without spin–orbit coupling. The plasma frequency is Drude's, unscreened. All electrons are taken to have one mean free path λ, which isn't calculated. Correlations that make electrons heavier are left out.", "These are the figures of the magnetic order that is given, and can change much with that order."], "caution": "The crystal's structure or ground state is in some doubt; see the notes after the results.", "values": {"plasma_frequency_eV": 3.36, "rms_fermi_velocity_1e5_m_per_s": 3.36, "resistivity_times_mean_free_path_1e-16_ohm_m2": 17.1, "lowest_plasma_frequency_eV": 1.97, "highest_plasma_frequency_eV": 3.88, "resistivity_times_mean_free_path_along_best_axis_1e-16_ohm_m2": 13.3, "resistivity_times_mean_free_path_along_worst_axis_1e-16_ohm_m2": 39.4}, "structure": {"cell": {"a": 3.646, "c": 18.49}, "sites": [["La", "2g", 0, 0, 0.1849], ["La", "2g", 0, 0, 0.395], ["Zr", "1a", 0, 0, 0], ["Zn", "1d", 0.5, 0.5, 0.5], ["Zn", "2h", 0.5, 0.5, 0.0748], ["Zn", "2h", 0.5, 0.5, 0.2914]], "relaxed_in": "r²SCAN", "starting_structure": "a calculated one from the Alexandria database"}, "ground_state": {"method": "r²SCAN", "program": "dft", "energy_above_hull_meV_per_atom": 39, "magnetic_order": "antiferromagnetic"}, "notes_on_the_results": {"notes": ["The plasma frequency is 3.88 eV in the ab plane and 1.97 along c, with a root mean square of 3.36. On their own k-mesh, these sums have 0.94 states per eV and atom at the Fermi level.", "The resistivity times λ is 13.3 × 10⁻¹⁶ Ω m² in the ab plane and 39.4 along c, with a harmonic mean of 17.1.", "The remaining notes are on the crystal's structure and ground state.", "DFT often gives a metal weak moments that the real one lacks, so this one's may not be real."]}, "run_times": {"this_property": ["r²SCAN single point with band energies, 25 runs (20 atoms, 196 k-points, spin-polarised): from 32 s (bands at 30 k-points) to 2.9 min (bands at 609 k-points) on 16 vCPUs (AMD EPYC), summing to 54 min.", "BoltzTraP2, band interpolation and Boltzmann transport, 6 runs (20 atoms): from 4 s (30 bands, 30 irreducible k-points) to 48 s (32 bands, 1,995 irreducible k-points) on 4 vCPUs (AMD EPYC), summing to 83 s.", "BoltzTraP2, band interpolation and Boltzmann transport (20 atoms, 32 bands, 5,481 irreducible k-points): 3.3 min on 32 vCPUs (AMD EPYC).", "Together these used 16 vCPU-hours."]}}